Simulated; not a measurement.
{"formula": "Ce3Ru4Ge13", "space_group": "P4_2mc", "property": "Mössbauer parameters", "of": {"nucleus": "99Ru"}, "method": {"name": "r²SCAN", "program": "dft", "known_error": "In our tests its isomer shifts missed 11 measured ones by 0.06 mm/s on average, of a range of 1.9."}, "notes": ["The parameters are for atoms at rest. Velocities are for the γ ray of 89.4 keV. The coupling is eQVzz, for the excited level's tabulated quadrupole moment Q of +231 mb (Stone, IAEA, INDC(NDS)-0833, 2021).", "The hyperfine field rests on the calculated magnetic order, leaves out its orbital and dipolar parts, which can be as large, and isn't given as a value. In our tests on two oxides, with parallel spins, it was 0.9 and 2.9 times the measured one.", "The isomer shift is against Ru metal, from the density at the nucleus by a straight line that is fitted to the measured shifts of 11 sites. Four of those are complex ions, which we calculated in salts of our own choice. We haven't compared this nucleus's calculated couplings with measured ones.", "Spin–orbit coupling is left out, which can move the gradients at and beside Ce. In our tests it moved some heavy elements' by next to nothing, and Bi's in Bi₂Se₃ by over half.", "The gradients are those of the magnetic state, whose order, uneven filling of the orbitals or slight distortion can give a site a gradient or an asymmetry that the structure's symmetry forbids.", "Where the asymmetry is near 1, the signs and Vzz's axis say little.", "A range runs over a site's atoms, which the magnetic state makes differ.", "The remaining notes are on the crystal's structure and ground state.", "r²SCAN leaves the 4f electron of trivalent Ce at the Fermi level, which can make an insulator a metal. A partly filled 4f shell has several states in r²SCAN, and a calculation can end in one that is up to 0.1 eV per atom above the lowest.", "r²SCAN can give a metal moments that are too large, or that the real one lacks, and can choose the wrong order."], "caution": "The crystal's structure or ground state is in some doubt; see the notes after the results.", "values": {"sites": {"Ru": {"isomer_shift_mm_per_s": -0.35, "quadrupole_coupling_mm_per_s": 0.19, "Vzz_1e21_V_per_m2": 2.39, "asymmetry": {"from": 0.78, "to": 0.82}, "contact_hyperfine_field_T": null}}}, "structure": {"cell": {"a": 9.041, "c": 9.049}, "sites": [["Ce", "2a", 0, 0, 0], ["Ce", "4e", 0.2517, 0.5, 0.2453], ["Ru", "8f", 0.249, 0.2516, 0.4978], ["Ge", "2c", 0, 0.5, 0.7658], ["Ge", "4d", 0.3406, 0, 0.9238], ["Ge", "4d", 0.3566, 0, 0.5284], ["Ge", "4e", 0.25, 0.5, 0.619], ["Ge", "4e", 0.3264, 0.5, 0.9038], ["Ge", "8f", 0.1538, 0.1825, 0.7466]], "relaxed_in": "r²SCAN", "starting_structure": "a calculated one from the Materials Project"}, "ground_state": {"method": "r²SCAN", "program": "dft", "energy_above_hull_meV_per_atom": 68, "magnetic_order": "ferrimagnetic", "kind_of_order_is_decided_in_this_method": false}, "notes_on_the_results": {"notes": ["At Ru the calculation gives a contact hyperfine field of −0.3 to +0.7 T, counted as positive along the crystal's net spin moment.", "By Löwdin's projections, Ru's d orbitals hold 7.46 electrons, and dxy + dx²−y² − (dxz + dyz)/2 − dz² is +0.08, with z along the axis of Vzz. These counts move charge from anions to cations, so they compare only between sites with like neighbours, and to about 0.03 electron. A positive imbalance makes Vzz more positive, but uneven p orbitals, which aren't counted, often outweigh it.", "The remaining notes are on the crystal's structure and ground state.", "The crystal's relaxation moved far from the starting structure.", "The crystal's relaxation began in space group Pm-3n with 40 atoms in the primitive cell, and didn't keep that symmetry.", "The magnetic order is undecided, since the lowest states are too close to rank with confidence."]}, "run_times": {"this_property": ["r²SCAN single point with electric field gradients, 2 runs (40 atoms, spin-polarised): 22 min (5×5×5 k-mesh) and 36 min (128 k-points) on 16 vCPUs (Intel Xeon).", "r²SCAN single point (40 atoms, 128 k-points, spin-polarised): 32 min on 16 vCPUs (Intel Xeon).", "Together these used 24 vCPU-hours."]}}